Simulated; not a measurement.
{"formula": "BaPtAuSn2", "space_group": "P4/nmm", "property": "surface energy and work function", "of": {"face": "(0 0 1)", "termination": "half a plane of Au, with Sn at 1.45 Å beneath it as cut"}, "method": {"name": "r²SCAN on a slab", "program": "dft", "known_error": "In our r²SCAN tests, work functions were 0.2 eV too low on average and up to 0.7 (37 faces of 16 crystals), and five elements' mean surface energies within 21% of measurement; compounds' are untested."}, "notes": ["The surface stress is rough: in our test on one face of a metal, it went from 0.8 to 1.9 N/m with the mesh and the thickness.", "The cut leaves half of one plane on each side, and a face that ends in a whole plane can have very different values.", "The cut breaks 17.2 Au–Sn (2.82 Å), 17.2 Ba–Au (3.60 Å) and 8.6 Au–Au (3.41 Å) bonds per nm², for the two new faces together.", "The slab is bare and stoichiometric. A learned potential (PET-OMat) chose its cut and starting positions, from which r²SCAN relaxed it. A reconstruction may have been missed, and no other thickness was tried.", "The values leave out spin–orbit coupling."], "structure": {"origin_choice": 2, "cell": {"a": 4.823, "c": 10.806}, "sites": [["Ba", "2c", 0.25, 0.25, 0.2468], ["Pt", "2c", 0.25, 0.25, 0.6168], ["Au", "2a", 0.75, 0.25, 0], ["Sn", "2b", 0.75, 0.25, 0.5], ["Sn", "2c", 0.25, 0.25, 0.8653]], "relaxed_in": "r²SCAN", "starting_structure": "a calculated one from the Open Quantum Materials Database", "slab": {"atoms": 20, "thickness_A": 10.8, "surface_cell": {"a": 6.82, "b": 6.82, "gamma": 90.0}}}, "values": {"surface_energy_J_per_m2": 0.88, "work_function_eV": 4.36, "tensile_surface_stress_averaged_over_directions_N_per_m": -0.6, "outer_atoms_move_out_from_slab_middle_A": {"Au": -0.51}}, "ground_state": {"method": "r²SCAN", "program": "dft", "energy_above_hull_meV_per_atom": 0, "magnetic_order": "none"}, "notes_on_the_results": {"notes": ["Another cut of this face gives 0.99 J/m², as the mean of its two sides.", "Another cut of this face gives 0.92 J/m², as the mean of its two sides."]}, "run_times": {"this_property": ["The learned potential PET-OMat, first guess at the structure, which DFT may not use (10 atoms): 7 s on 4 vCPUs (Intel Xeon).", "The learned potential PET-OMat, screening and relaxations of candidate slabs, 4 runs (at most 112 atoms): from 31 s (1 face) to 6.1 min (13 faces) on 16 vCPUs, summing to 8.3 min.", "r²SCAN relaxation in a fixed cell, 6 runs (cell with vacuum): from 16 s (10 atoms, 64 k-points, 4 steps) to 2.6 min (30 atoms, 32 k-points, 9 steps) on 16 vCPUs (Intel Xeon), summing to 8.7 min.", "r²SCAN single point, 9 runs: from 27 s (10 atoms, 864 k-points) to 2.4 min (30 atoms, 60 k-points, cell with vacuum) on 16 vCPUs (Intel Xeon), summing to 9.3 min.", "r²SCAN single point (10 atoms, 144 k-points, cell with vacuum): 58 s on 4 vCPUs (Intel Xeon).", "Together these used 7.1 vCPU-hours.", "These runs were for 6 cuts of its faces together."]}}